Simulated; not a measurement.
{"formula": "RbEuI3", "space_group": "Cmcm", "property": "lattice thermal conductivity", "of": {"temperature_K": 600}, "method": {"name": "the phonons' Boltzmann equation with three-phonon, four-phonon and isotope scattering but none by spins, and wave-like tunnelling between branches, on forces from r²SCAN+rVV10", "program": "The DFT code, phono3py 4.13 and FourPhonon 1.3, with our own scripts for the force constants", "known_error": "In our tests near 300 K, some in PBEsol, crystals that were too anharmonic for this method or had imaginary modes came out at 0.3 to 4 times the measured value."}, "notes": ["The crystal is taken as perfectly ordered, and any mixing of its elements on one kind of site, as in a solid solution, would usually lower the conductivity, and greatly if their masses differ widely.", "The forces are those of the ferromagnetic state that was calculated, at 0 K. Heat that the spins carry is left out, and so is their scattering of phonons. That scattering would lower the lattice's part, above all where the spins are disordered. In our test at 300 K, MnF₂, MnO and MnTe, and NiO and Fe₂O₃ with a U, came out at 0.7 to 1.4 times their measured conductivities, but Cr₂O₃ at 3.4 times.", "An element's sites are numbered in the order in which the structure lists them.", "Wavevectors q are in the reciprocal axes of the conventional cell. After ≡ comes the shortest equivalent one.", "The values leave out spin–orbit coupling.", "The remaining notes are on the crystal's structure and ground state.", "r²SCAN can make the volume of a compound of divalent Eu 5% too small.", "r²SCAN puts europium's filled 4f states too high, so the real gap may be much wider than r²SCAN's.", "With spin–orbit coupling a gap in r²SCAN+rVV10 is usually too narrow, so it needn't be nearer the real one than the gap without.", "r²SCAN+rVV10 can choose the wrong magnetic order, or give one to a crystal that really has none."], "caution": "Some of these results are doubtful; see the notes after them.", "values": {"conductivity_W_per_m_K": null}, "structure": {"cell": {"a": 4.7, "b": 15.343, "c": 12.032}, "sites": [["Rb", "4c", 0, 0.2507, 0.25], ["Eu", "4a", 0, 0, 0], ["I", "4c", 0, 0.9303, 0.25], ["I", "8f", 0, 0.3603, 0.5551]], "relaxed_in": "r²SCAN+rVV10", "starting_structure": "a calculated one, made by putting other elements into a structure from the Materials Project or the Crystallography Open Database and relaxing it with the learned potential PET-OMat"}, "ground_state": {"method": "r²SCAN+rVV10", "program": "dft", "energy_above_hull_meV_per_atom": 0, "magnetic_order": "ferromagnetic", "kind_of_order_is_decided_in_this_method": false}, "notes_on_the_results": {"notes": ["The conductivity isn't settled, since in displacements as large as thermal motion's at 600 K the cubic forces are 40.3% of the harmonic ones, and we trust force constants of the lattice at rest only up to 30%. The fitted force constants give no imaginary phonon.", "Its phonons' widths are on average 14.6% of their frequencies, where we trust this perturbation theory only up to 8%. Without four-phonon scattering, whose calculated rates are unsure once they are so high, the mean width would be 7.9%. The solution itself came to 0.28 W/(m K), as a mean over directions. That and the figures below may be far off, and count as no values. In our tests, crystals that were too anharmonic mostly came out at 0.4 to 0.9 times their measured conductivities, but CuI at 4 times. The force constants were fitted to the forces in 128 randomly displaced supercells, with Born charges found by perturbation theory with PBEsol+U, on the crystal as relaxed in that, with a U of 8.8 eV on Eu.", "By direction, the solution came to 0.31 W/(m K) along a, 0.20 along b and 0.33 along c.", "The heat capacity is 0.95 MJ/(m³ K). In displacements as large as classical thermal motion's, the cubic forces are 40% of the harmonic ones. The strongest bonds set that figure, which says little of a loosely held atom. Over all the modes, most of which carry little heat, the phonons' widths are on average 14.6% of their frequencies, and would be 7.9% without four-phonon scattering. Four-phonon collisions make 34% of the scattering of those that carry the heat.", "Half of the heat is carried by phonons below 26 cm⁻¹, and nine tenths below 97, in a spectrum that reaches 140. Half is carried by free paths of over 1.5 nm, in modes that hold 3.4% of the heat capacity. Half is carried by phonons that are faster than 1.2 km/s, and half by those that live longer than 1.6 ps. These medians follow whichever modes still carry the heat, so more scattering can raise them.", "By frequency, in steps of 20 cm⁻¹ from zero, the shares of the heat are 40, 25, 9, 9, 9 and 6%, with 3% above 120. By branch, counted from the lowest at each wavevector, the first 6 carry 17, 17, 19, 3, 3 and 2%, and the other 24 together 39%.", "These are the 8 modes with the largest shares of the heat on this mesh of 1,050 wavevectors, each with its number of equivalent wavevectors, its frequency, speed and lifetime, and their joint share: branch 3 at q = (1/15, 0, 0), ×2, 12 cm⁻¹, 2.4 km/s, 21 ps, 3.2%; branch 3 at q = (0, 1/5, 0), ×2, 9 cm⁻¹, 2.0 km/s, 23 ps, 2.1%; branch 1 at q = (1/15, 1/5, 0), ×4, 7 cm⁻¹, 1.1 km/s, 41 ps, 2.0%; branch 3 at q = (1/15, 0, 1/7), ×4, 15 cm⁻¹, 2.3 km/s, 7.0 ps, 1.5%; branch 3 at q = (1/15, 1/5, 0), ×4, 16 cm⁻¹, 2.4 km/s, 5.8 ps, 1.4%; branch 3 at q = (1/15, 1/5, 1/7), ×8, 18 cm⁻¹, 2.3 km/s, 3.7 ps, 1.4%; branch 3 at q = (0, 0, 1/7), ×2, 11 cm⁻¹, 2.6 km/s, 10 ps, 1.3%; branch 2 at q = (1/15, 0, 1/7), ×4, 9 cm⁻¹, 1.4 km/s, 16 ps, 1.3%. The modes nearest Γ also stand for the longer waves that the mesh misses, so their shares, and those of the lowest frequencies, depend on the mesh. The four-phonon rates are sampled at random, so the lifetime and share of a mode that is scattered mostly that way can be far off.", "It would be 32% higher without four-phonon scattering, the same with one isotope of each element, and the same by relaxation times, which treat every collision as resisting the flow. Tunnelling between modes gives 46% of it, or 0.13 W/(m K), which is left out of the shares of the heat above. Our own correction for the longest sound waves, which phono3py's mesh samples poorly, gives 5% of the conductivity. In grains of 100 nm, whose walls scatter every phonon, it is 0.27 W/(m K), or 96% as much. That includes 0.13 W/(m K) of tunnelling, which was calculated again with the walls' scattering added to the modes' widths. Of the heat in those grains, tunnelling aside, half is carried below 29 cm⁻¹ and nine tenths below 98, and the lowest three branches carry 49%. With tunnelling, the conductivity within such a grain is 0.29 W/(m K) along a, 0.19 along b and 0.32 along c. Tunnelling isn't calculated again for the mean values without four-phonon scattering and with one isotope of each element, but is held at 0.13 W/(m K).", "By the fitted force constants, the lowest optical mode at Γ is 24 cm⁻¹, moving the atoms mostly along b, with 64% of its kinetic energy on I (62% on I2) and 28% on Eu; and the lowest mode of the waves that double the cell, at the zone-boundary point q = (1, 0, 0) ≡ (0, 1, 0), is 14 cm⁻¹, moving the atoms mostly along c, with 56% of its kinetic energy on I (39% on I2 and 17% on I1), 32% on Eu and 12% on Rb. Under 40 cm⁻¹ the fit can be off by tens of cm⁻¹, and can hide a weak instability. A mode can be low because its atoms are heavy, so these shares needn't show which atom is held most loosely.", "At 600 K its phonons are strongly damped. Heat then also shifts their frequencies, which is left out, and can change the value by a third or more.", "A separate calculation of its harmonic spectrum, by frozen waves, found no imaginary mode at its own wavevectors.", "The remaining notes are on the crystal's structure and ground state.", "The magnetic order is undecided, since the lowest states are too close to rank with confidence.", "The gap depends on the order: in r²SCAN+rVV10 and on the same k-points, another state, with opposed spins and no net moment, has a gap that is 0.12 eV wider."]}, "run_times": {"this_property": ["Drawing of randomly displaced supercells: 1 s on 4 vCPUs (AMD EPYC).", "r²SCAN+rVV10 single point, 132 runs (spin-polarised): from 17 s (40 atoms, 4 k-points) to 4.6 min (50 atoms, 2×2×2 k-mesh) on 16 vCPUs, summing to 2.1 h.", "PBEsol+U single point (10 atoms, 24 k-points, spin-polarised): 23 s on 4 vCPUs (Intel Xeon).", "PBEsol+U relaxation (10 atoms, 24 k-points, spin-polarised, 5 steps): 52 s on 4 vCPUs (Intel Xeon).", "PBEsol+U relaxation (10 atoms, 96 k-points, spin-polarised, 2 steps): 20 s on 16 vCPUs (Intel Xeon).", "PBEsol+U single point with band energies (10 atoms, 96 k-points, bands at 49 k-points, spin-polarised): 23 s on 16 vCPUs (Intel Xeon).", "PBEsol+U single point with band energies (10 atoms, 96 k-points, bands at 8 k-points, spin-polarised): 58 s on 4 vCPUs (Intel Xeon).", "PBEsol+U DFPT permittivity and Born charges with their ground state (10 atoms, 24 k-points, further k-points of its own for the field's response, spin-polarised): 25 s on 16 vCPUs (AMD EPYC).", "phono3py and FourPhonon, phonon Boltzmann transport with three-phonon scattering and randomly sampled four-phonon processes, after a fit of force constants to given forces (10 atoms, 1,050 three-phonon q-points): 3.5 min on 16 vCPUs (Intel Xeon).", "Together these used 34 vCPU-hours."]}}